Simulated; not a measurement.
{"formula": "Ca2IrZn6", "space_group": "P-3m1", "property": "plasma frequency and Fermi velocity", "method": {"name": "r²SCAN", "program": "The DFT code and BoltzTraP2 26.3.1", "known_error": "In our tests on 28 metals, its plasma frequencies missed the measured ones by 13% in the median and were mostly too high, most of all in the magnets Fe and FeSn, at 1.7 and 2.6 times the measured."}, "notes": ["BoltzTraP2 interpolated the bands from 394 irreducible k-points. The sums over the Fermi surface are at 300 K, without spin–orbit coupling. The plasma frequency is Drude's, unscreened. All electrons are taken to have one mean free path λ, which isn't calculated. Correlations that make electrons heavier are left out."], "values": {"plasma_frequency_eV": 4.57, "rms_fermi_velocity_1e5_m_per_s": 6.54, "resistivity_times_mean_free_path_1e-16_ohm_m2": 16.2, "lowest_plasma_frequency_eV": 4.45, "highest_plasma_frequency_eV": 4.79, "resistivity_times_mean_free_path_along_best_axis_1e-16_ohm_m2": 15.2, "resistivity_times_mean_free_path_along_worst_axis_1e-16_ohm_m2": 16.8}, "structure": {"cell": {"a": 5.593, "c": 5.892}, "sites": [["Ca", "2d", "1/3", "2/3", 0.1368], ["Ir", "1a", 0, 0, 0], ["Zn", "6i", 0.1739, 0.8261, 0.6689]], "relaxed_in": "r²SCAN", "starting_structure": "a calculated one from the Alexandria database"}, "ground_state": {"method": "r²SCAN", "program": "dft", "energy_above_hull_meV_per_atom": 22, "magnetic_order": "none"}, "notes_on_the_results": {"notes": ["The plasma frequency is 4.45 eV in the ab plane and 4.79 along c, with a root mean square of 4.57. On their own k-mesh, these sums have 0.33 states per eV and atom at the Fermi level.", "The resistivity times λ is 16.8 × 10⁻¹⁶ Ω m² in the ab plane and 15.2 along c, with a harmonic mean of 16.2."]}, "run_times": {"this_property": ["r²SCAN single point with band energies (9 atoms, 336 k-points, bands at 62 k-points): 16 s on 4 vCPUs (AMD EPYC).", "r²SCAN single point with band energies, 4 runs (9 atoms, 336 k-points): from 9 s (bands at 165 k-points) to 17 s (bands at 320 k-points) on 16 vCPUs (AMD EPYC), summing to 50 s.", "BoltzTraP2, band interpolation and Boltzmann transport, 3 runs (9 atoms, 5 bands): from 7 s (62 irreducible k-points) to 8 s (394 irreducible k-points) on 4 vCPUs (AMD EPYC), summing to 22 s.", "Together these used 16 vCPU-minutes."]}}